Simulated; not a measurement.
{"formula": "KSrLaCl6", "space_group": "P-31c", "property": "electric field gradients and quadrupole couplings", "method": {"name": "r²SCAN+rVV10", "program": "dft", "known_error": "In our tests on 74 crystals, 83 quadrupole couplings of various elements lay typically 10% from the measured ones, and within 25% four times in five, though small ones can be far off."}, "notes": ["The gradients are for atoms at rest. Vzz is the tensor's principal value of largest size. A coupling is the size of eQVzz/h, for the isotope's tabulated quadrupole moment Q (Stone, IAEA, INDC(NDS)-0833, 2021).", "The remaining notes are on the crystal's structure and ground state.", "The gap of a halide in r²SCAN+rVV10 is typically 25 to 35% too narrow, by our tests."], "structure": {"cell": {"a": 7.485, "c": 12.389}, "sites": [["K", "2b", 0, 0, 0], ["Sr", "2c", "1/3", "2/3", 0.25], ["La", "2d", "2/3", "1/3", 0.25], ["Cl", "12i", 0.0091, 0.3635, 0.628]], "relaxed_in": "r²SCAN+rVV10", "starting_structure": "a calculated one from the Alexandria database"}, "values": {"sites": {"K": {"Vzz_1e21_V_per_m2": 0.67, "asymmetry": 0.0, "isotope": "39K", "quadrupole_coupling_size_MHz": 0.982, "highest_NQR_line_MHz": 0.491}, "Sr": {"Vzz_1e21_V_per_m2": 2.4, "asymmetry": 0.0, "isotope": "87Sr", "quadrupole_coupling_size_MHz": 17.7, "highest_NQR_line_MHz": 2.95}, "La": {"Vzz_1e21_V_per_m2": 4.81, "asymmetry": 0.0, "isotope": "139La", "quadrupole_coupling_size_MHz": 23.9, "highest_NQR_line_MHz": 5.13}, "Cl": {"Vzz_1e21_V_per_m2": -2.65, "asymmetry": 0.4, "Vzz_axis": "at 82° to its shortest bond (to La)", "isotope": "35Cl", "quadrupole_coupling_size_MHz": 5.23, "highest_NQR_line_MHz": 2.69}}}, "ground_state": {"method": "r²SCAN+rVV10", "program": "dft", "energy_above_hull_meV_per_atom": 101, "magnetic_order": "none"}, "notes_on_the_results": {"notes": ["By Löwdin's projections, Cl's p orbital along the axis of Vzz holds 1.88 electrons, and the two across it 1.82 each on average. These counts move charge from anions to cations, so they compare only between sites with like neighbours, and to about 0.03 electron. In our tests an imbalance of under 0.2 electron followed the gradient poorly."]}, "run_times": {"this_property": ["r²SCAN+rVV10 single point with electric field gradients (18 atoms, 75 k-points): 10 s on 16 vCPUs (Intel Xeon).", "r²SCAN+rVV10 single point (18 atoms, 75 k-points): 23 s on 16 vCPUs (Intel Xeon).", "Together these used 8.8 vCPU-minutes."]}}